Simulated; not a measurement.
{"property": "binding energies and charge levels of a defect pair", "host": "wurtzite AlN", "formula": "AlN", "space_group": "P6_3mc", "defect": "C on a site of N next to Sc on a site of Al", "symbol": "C_N–Sc_Al", "method": "The defects' values and the gaps are calculated by DFT, and not measured. The main ones are the hybrid HSE06's, with PBE0's and r²SCAN's beside them where those were obtained. The program is the DFT code, a plane-wave PAW code, at 420 eV, with one mean-value k-point in each supercell. In every functional the cell is held at r²SCAN's lattice, and the host's sites and the distances between them are r²SCAN's. At each charge r²SCAN relaxed many starts in the small cell (sites, bonds made or broken, spins and random moves), and the best of those in the main cell. HSE06 then relaxed the best few at the charges that might be stable, with further starts where a carrier might settle on one atom. PBE0, whose gap is wider, relaxed HSE06's lowest states again. Charged cells have Kumagai and Oba's correction (Phys. Rev. B 89, 195205), by our own code, with the static permittivity. Band edges are the perfect crystal's in the same functional, a hybrid's from a coarse mesh plus r²SCAN's change to a fine one, and they aren't shifted to the measured gap. As a check of the size, r²SCAN's lowest structures were relaxed again in the large cell. There is no spin–orbit coupling, dispersion term or vibrational energy. Each run's spin is collinear and fixed. Open shells with no net spin were tried only on dangling bonds in a covalent crystal, or where some moments had turned over by themselves. Holes on separate anions were mostly tried only with parallel spins, so their net spin is undecided.", "known_error": "Against 60 measured levels of pairs, most of them in Si and none a deep one in an oxide, this method's HSE06 missed by 0.09 eV on average and by at most 0.42, so close levels or spins may be in the wrong order, and 14 of the 60 came out metastable or at or beyond a band's edge. Against 18 measured binding energies HSE06 missed by 0.21 eV on average and by at most 0.74, nearly always binding too strongly. Other functionals' values weren't checked against measurements. Levels in wide-gap oxides and nitrides are probably less sure, since they move with the share of exact exchange. The large cell moved about 95% of r²SCAN's levels and bindings by 0.09 eV or less, though it tends to move a layered host's further. Searching 61 defects again, with three times the random moves, found a lower state in HSE06 for 5 of them, by 0.2 to 0.5 eV, and at 7 of 183 stable charges.", "definitions": "The two parts are nearest neighbours of their kinds of site, and an interstitial lies beside its partner or on an atom beside it. A binding energy is the separate parts' energy less the pair's, so it's positive where they attract. At a fixed charge the parts share it in the cheapest way that their counted states allow, which may leave a hole (h⁺) or an electron (e⁻) to the crystal. At a given Fermi level each has its own stable charge, and electrons come and go at that level. A neutral defect is the lowest of its neutral state and its charged ones with their carriers given to the crystal, at the band's edge or self-trapped. Each charge has the lowest sites, shape and spin that were found for it, so a level may join states on unlike sites. Levels are thermodynamic. Stable charges, structures and unlabelled values are HSE06's. A level at or just beyond an edge is of a localised state, and may lie inside the real gap, above all where HSE06's is too narrow. Another functional's values are for the same charges, from its own valence band, and may lie outside its own gap. They're left out where no such state was obtained in it, or its lowest isn't counted. A state isn't counted if a carrier has over 30% of its weight spread on the far half of the atoms, so shallow, hydrogen-like levels are missing, and such a donor or acceptor shows as charged across the gap. Nor is one in which the host breaks down at an extreme charge, by joining its anions with more holes than the parts bring or by further atoms leaving their sites, though most that have a milder charge's shape do count, as do most pairs with v_O at +2. Such states weren't searched in full. A state's energy is its cell's less the perfect cell's, with its electrons exchanged at the valence band's top and no reservoir for its atoms. Its nearest atoms are in Å from its middle. An atom's moment is the spin in its share of the cell, which can be a neighbour's dangling bond's. A small v is a vacancy.", "notes_with_values_in_HSE06_unless_they_name_another_method": ["Some of these results are doubtful; see the notes after them."], "band_gap_eV": {"HSE06": 5.6, "PBE0": 6.32, "r2SCAN": 4.88}, "binding_energies": {"at_fixed_charge": [{"reaction": "C_N(+4) + Sc_Al(0) → C_N–Sc_Al(+4)", "binding_eV": {"HSE06": 0.68, "PBE0": 0.68, "r2SCAN": 0.76, "r2SCAN_in_the_large_cell": 0.7}}, {"reaction": "C_N(+3) + Sc_Al(0) → C_N–Sc_Al(+3)", "binding_eV": {"HSE06": 0.85, "PBE0": 0.84, "r2SCAN": 0.89, "r2SCAN_in_the_large_cell": 0.89}}, {"reaction": "C_N(0) + Sc_Al(0) → C_N–Sc_Al(0)", "binding_eV": {"HSE06": 0.43, "PBE0": 0.43, "r2SCAN": 0.43, "r2SCAN_in_the_large_cell": 0.44}}, {"reaction": "C_N(-1) + Sc_Al(0) → C_N–Sc_Al(-1)", "binding_eV": {"HSE06": -0.06, "PBE0": -0.07, "r2SCAN": -0.04, "r2SCAN_in_the_large_cell": -0.04}}], "by_fermi_level_in_HSE06": [{"fermi_level": "the valence band's top", "reaction": "C_N(+5) + Sc_Al(0) + e⁻ → C_N–Sc_Al(+4)", "binding_eV": {"HSE06": 0.57}}, {"fermi_level": "mid-gap", "reaction": "C_N(-1) + Sc_Al(0) → C_N–Sc_Al(-1)", "binding_eV": {"HSE06": -0.06}}, {"fermi_level": "the conduction band's bottom", "reaction": "C_N(-1) + Sc_Al(0) → C_N–Sc_Al(-1)", "binding_eV": {"HSE06": -0.06}}], "between_neutral_defects_in_HSE06": {"binding_eV": {"HSE06": 0.43}, "with_their_carriers_in_the_crystal": []}, "further_apart_in_r2SCAN": {"charge": -1, "about": "Some pairings beyond nearest neighbours, on the nearest pair's kinds of site, each relaxed once at its spin, with no search. A negative energy means that it's bound more strongly.", "pairings": [{"sites_apart_Å": 3.08, "energy_above_the_nearest_pair_eV": {"r2SCAN": -0.52}}, {"sites_apart_Å": 3.64, "energy_above_the_nearest_pair_eV": {"r2SCAN": -0.15}}, {"sites_apart_Å": 3.64, "energy_above_the_nearest_pair_eV": {"r2SCAN": -0.09}}, {"sites_apart_Å": 4.37, "energy_above_the_nearest_pair_eV": {"r2SCAN": -0.04}}, {"sites_apart_Å": 4.37, "energy_above_the_nearest_pair_eV": {"r2SCAN": -0.03}}, {"sites_apart_Å": 4.37, "energy_above_the_nearest_pair_eV": {"r2SCAN": -0.02}}]}}, "stable_charges_in_HSE06": [4, 3, 0, -1], "charge_transition_levels": [{"transition": "(+4/+3)", "above_valence_band_eV": {"HSE06": 0.27, "PBE0": 0.65, "r2SCAN": -0.26, "r2SCAN_in_the_large_cell": -0.33}, "below_conduction_band_in_HSE06_eV": 5.33}, {"transition": "(+3/0)", "above_valence_band_eV": {"HSE06": 0.5, "PBE0": 0.87, "r2SCAN": -0.16, "r2SCAN_in_the_large_cell": -0.18}, "below_conduction_band_in_HSE06_eV": 5.1}, {"transition": "(0/-1)", "above_valence_band_eV": {"HSE06": 2.18, "PBE0": 2.55, "r2SCAN": 1.7, "r2SCAN_in_the_large_cell": 1.7}, "below_conduction_band_in_HSE06_eV": 3.42}], "levels_of_metastable_charges_between": [{"transition": "(+3/+2)", "above_valence_band_eV": {"HSE06": 0.6, "r2SCAN": -0.05}, "below_conduction_band_in_HSE06_eV": 5.0}, {"transition": "(+2/+1)", "above_valence_band_eV": {"HSE06": 0.39, "r2SCAN": -0.45}, "below_conduction_band_in_HSE06_eV": 5.21}, {"transition": "(+1/0)", "above_valence_band_eV": {"HSE06": 0.5, "PBE0": 0.87, "r2SCAN": 0.03, "r2SCAN_in_the_large_cell": 0.04}, "below_conduction_band_in_HSE06_eV": 5.1}], "parts_alone": {"C_N": {"stable_charges_in_HSE06": [5, 4, 1, 0, -1], "charge_transition_levels": [{"transition": "(+5/+4)", "above_valence_band_eV": {"HSE06": 0.11, "PBE0": 0.48, "r2SCAN": -0.63, "r2SCAN_in_the_large_cell": -0.66}, "below_conduction_band_in_HSE06_eV": 5.49}, {"transition": "(+4/+1)", "above_valence_band_eV": {"HSE06": 0.26, "PBE0": 0.64, "r2SCAN": -0.43, "r2SCAN_in_the_large_cell": -0.46}, "below_conduction_band_in_HSE06_eV": 5.33}, {"transition": "(+1/0)", "above_valence_band_eV": {"HSE06": 0.71, "PBE0": 1.08, "r2SCAN": 0.24, "r2SCAN_in_the_large_cell": 0.24}, "below_conduction_band_in_HSE06_eV": 4.89}, {"transition": "(0/-1)", "above_valence_band_eV": {"HSE06": 1.69, "PBE0": 2.06, "r2SCAN": 1.22, "r2SCAN_in_the_large_cell": 1.22}, "below_conduction_band_in_HSE06_eV": 3.91}], "levels_of_metastable_charges_between": [{"transition": "(+4/+3)", "above_valence_band_eV": {"HSE06": 0.43, "PBE0": 0.81, "r2SCAN": -0.13, "r2SCAN_in_the_large_cell": -0.15}, "below_conduction_band_in_HSE06_eV": 5.16}, {"transition": "(+3/+2)", "above_valence_band_eV": {"HSE06": 0.47, "PBE0": 0.85, "r2SCAN": -0.67, "r2SCAN_in_the_large_cell": -0.75}, "below_conduction_band_in_HSE06_eV": 5.12}]}, "Sc_Al": {"stable_charges_in_HSE06": [0], "charge_transition_levels": [], "levels_at_or_just_beyond_an_edge_in_HSE06": [{"transition": "(0/-1)", "above_valence_band_eV": {"HSE06": 5.73, "PBE0": 6.12, "r2SCAN": 5.12, "r2SCAN_in_the_large_cell": 5.1}, "below_conduction_band_in_HSE06_eV": -0.14, "below_conduction_band_in_PBE0_eV": 0.21}]}}, "states": [{"method": "HSE06", "charge": 5, "stable_for_fermi_levels_eV": null, "net_spin_μB": 0, "structure": "One C lies between the sites, with 2 N at 1.35 to 1.39 Å and 2 Al at 1.93 to 2.27 Å. One Sc lies on a 4-fold site of Al, with 4 N at 2.00 to 2.89 Å. A 4-fold site of N is empty, 1.77 Å from the C and 1.68 Å from the Sc. Those two atoms are 3.26 Å apart. Of the host's other atoms, these have drawn together: Al–Al from 3.07 to 2.57 Å, Al–N from 3.08 to 2.13 Å, Al–Al from 3.07 to 2.57 Å and N–Al from 3.08 to 2.02 Å. Of the host's other atoms, these have drawn apart: Al–N from 1.90 to 3.08 Å.", "energy_eV": {"HSE06": -1461.826}, "of_which_Kumagai_Oba_correction_eV": 5.05}, {"method": "HSE06", "charge": 4, "stable_for_fermi_levels_eV": [0.0, 0.27], "net_spin_μB": 1, "structure": "One C lies between the sites, with 1 N at 1.27 Å, 2 Al at 2.08 to 2.19 Å and 1 Sc at 2.51 Å. One Sc lies on a 4-fold site of Al, with 3 N at 2.01 to 2.06 Å and 1 C at 2.51 Å. A 4-fold site of N is empty, 1.21 Å from the C and 1.69 Å from the Sc. Those two atoms are 2.51 Å apart. Of the host's other atoms, these have drawn together: Al–Al from 3.07 to 2.54 Å, Al–Al from 3.07 to 2.54 Å, Al–N from 3.08 to 2.01 Å and Al–N from 3.08 to 2.15 Å. Of the host's other atoms, these have drawn apart: Al–N from 1.90 to 3.17 Å. Its largest moments, in μB, are 0.52 on C and 0.16 on N.", "energy_eV": {"HSE06": -1462.203}, "of_which_Kumagai_Oba_correction_eV": 3.204, "nearest_atoms": ["C -0.43 -0.84 -0.72", "Sc 0.91 0.83 0.58", "N -0.52 -1.51 -1.80", "N 2.65 -0.05 0.09", "N 1.05 2.78 0.08", "N 1.02 0.89 2.64", "Al -0.50 -2.18 0.87", "Al -0.49 0.20 -2.65", "Al -2.42 1.10 0.86", "N 1.12 -2.77 0.19", "Al -0.49 -1.81 -4.95"], "next_state_found": {"method": "HSE06", "higher_by_eV": {"HSE06": 0.4}, "net_spin_μB": 1, "structure": "One C lies between the sites, with 2 N at 1.44 to 1.56 Å and 2 Al at 1.93 to 2.29 Å. One Sc lies on a 4-fold site of Al, with 4 N at 2.00 to 2.89 Å. A 4-fold site of N is empty, 1.56 Å from the C and 1.65 Å from the Sc. Those two atoms are 3.06 Å apart. Of the host's other atoms, these have drawn together: Al–N from 3.08 to 2.16 Å and N–Al from 3.08 to 2.07 Å. Of the host's other atoms, these have drawn apart: Al–N from 1.90 to 3.13 Å. Its largest moments, in μB, are 0.60 on C and 0.10 on N."}}, {"method": "HSE06", "charge": 3, "stable_for_fermi_levels_eV": [0.27, 0.49], "net_spin_μB": 0, "structure": "One C lies between the sites, with 1 N at 1.36 Å, 2 Al at 1.99 to 2.01 Å and 1 Sc at 2.39 Å. One Sc lies on a 4-fold site of Al, with 3 N at 2.01 to 2.08 Å and 1 C at 2.39 Å. A 4-fold site of N is empty, 1.07 Å from the C and 1.67 Å from the Sc. Those two atoms are 2.39 Å apart. Of the host's other atoms, these have drawn together: Al–N from 3.08 to 2.24 Å. Of the host's other atoms, these have drawn apart: Al–N from 1.90 to 3.17 Å.", "energy_eV": {"HSE06": -1461.931}, "of_which_Kumagai_Oba_correction_eV": 1.88, "nearest_atoms": ["C -0.45 -0.77 -0.65", "Sc 0.92 0.79 0.53", "N -0.50 -1.55 -1.77", "Al -0.48 -2.14 0.80", "Al -0.47 0.19 -2.41", "N 2.67 -0.09 0.05", "N 1.07 2.75 0.05", "N 1.04 0.85 2.61", "Al -2.34 1.04 0.79", "Al -0.47 -1.82 -4.92"], "next_state_found": {"method": "HSE06", "higher_by_eV": {"HSE06": 0.16}, "net_spin_μB": 2, "structure": "One C lies between the sites, with 1 N at 1.39 Å, 2 Al at 2.04 to 2.16 Å and 1 Sc at 2.35 Å. One Sc lies on a 4-fold site of Al, with 3 N at 2.01 to 2.08 Å and 1 C at 2.35 Å. Those two atoms are 2.35 Å apart. Of the host's other atoms, these have drawn together: Al–Al from 3.07 to 2.57 Å, Al–N from 3.08 to 2.07 Å and Al–N from 3.08 to 2.17 Å. Of the host's other atoms, these have drawn apart: Al–N from 1.90 to 3.26 Å. Its largest moments, in μB, are 1.14 on C and 0.26 on N."}}, {"method": "HSE06", "charge": 2, "stable_for_fermi_levels_eV": null, "net_spin_μB": 1, "structure": "One C lies 0.79 Å from a 4-fold site of N, with 1 N at 1.54 Å, 2 Al at 1.95 to 1.99 Å and 1 Sc at 2.28 Å. One Sc lies on a 4-fold site of Al, with 3 N at 2.01 to 2.08 Å and 1 C at 2.28 Å. Those two atoms are 2.28 Å apart. Of the host's other atoms, these have drawn together: Al–N from 3.08 to 2.27 Å. Of the host's other atoms, these have drawn apart: Al–N from 1.90 to 3.27 Å. Its largest moments, in μB, are 0.62 on C and 0.10 on N.", "energy_eV": {"HSE06": -1461.332}, "of_which_Kumagai_Oba_correction_eV": 0.902}, {"method": "HSE06", "charge": 1, "stable_for_fermi_levels_eV": null, "net_spin_μB": 2, "structure": "One C lies 0.31 Å from a 4-fold site of N, with 3 Al at 1.97 to 2.13 Å and 1 Sc at 2.17 Å. One Sc lies on a 4-fold site of Al, with 3 N at 2.02 to 2.05 Å and 1 C at 2.17 Å. Those two atoms are 2.17 Å apart. Its largest moments, in μB, are 1.29 on C and 0.13 on Sc.", "energy_eV": {"HSE06": -1460.944}, "of_which_Kumagai_Oba_correction_eV": 0.281}, {"method": "HSE06", "charge": 0, "stable_for_fermi_levels_eV": [0.5, 2.18], "net_spin_μB": 1, "structure": "One Sc lies on a 4-fold site of Al, with 3 N at 2.04 Å and 1 C at 2.11 Å. One C lies on a 4-fold site of N, with 3 Al at 1.94 to 1.95 Å and 1 Sc at 2.11 Å. Those two atoms are 2.11 Å apart. Its largest moments, in μB, are 0.67 on C and 0.14 on Sc.", "energy_eV": {"HSE06": -1460.442}, "of_which_Kumagai_Oba_correction_eV": 0, "nearest_atoms": ["Sc 0.00 0.00 -1.06", "C 0.00 0.00 1.06", "Al 1.65 -0.95 1.46", "Al -1.65 -0.95 1.46", "Al 0.00 1.90 1.46", "N 1.68 -0.97 -1.67", "N -1.68 -0.97 -1.67", "N 0.00 1.95 -1.67"], "next_state_found": {"method": "HSE06", "higher_by_eV": {"HSE06": 0.08}, "net_spin_μB": 1, "structure": "One C lies on a 4-fold site of N, with 3 Al at 1.94 to 1.96 Å and 1 Sc at 2.07 Å. One Sc lies on a 4-fold site of Al, with 3 N at 2.04 to 2.08 Å and 1 C at 2.07 Å. Those two atoms are 2.07 Å apart. Its largest moments, in μB, are 0.69 on C and 0.14 on Sc."}}, {"method": "HSE06", "charge": -1, "stable_for_fermi_levels_eV": [2.18, 5.6], "net_spin_μB": 0, "structure": "One Sc lies on a 4-fold site of Al, with 1 C at 2.06 Å and 3 N at 2.06 Å. One C lies on a 4-fold site of N, with 3 Al at 1.89 Å and 1 Sc at 2.06 Å. Those two atoms are 2.06 Å apart.", "energy_eV": {"HSE06": -1458.265}, "of_which_Kumagai_Oba_correction_eV": 0.124, "nearest_atoms": ["Sc 0.00 0.00 -1.03", "C 0.00 0.00 1.03", "Al 1.57 -0.91 1.54", "Al -1.57 -0.91 1.54", "Al 0.00 1.82 1.54", "N 1.71 -0.99 -1.61", "N -1.71 -0.99 -1.62", "N 0.00 1.98 -1.61"], "next_state_found": {"method": "HSE06", "higher_by_eV": {"HSE06": 0.15}, "net_spin_μB": 0, "structure": "One C lies on a 4-fold site of N, with 3 Al at 1.88 to 1.90 Å and 1 Sc at 2.02 Å. One Sc lies on a 4-fold site of Al, with 1 C at 2.02 Å and 3 N at 2.05 to 2.09 Å. Those two atoms are 2.02 Å apart."}}, {"method": "HSE06", "charge": -2, "stable_for_fermi_levels_eV": null, "net_spin_μB": 1, "structure": "One Sc lies on a 4-fold site of Al, with 3 N at 2.08 to 2.16 Å and 1 C at 2.10 Å. One C lies on a 4-fold site of N, with 3 Al at 1.87 to 1.88 Å and 1 Sc at 2.10 Å. Those two atoms are 2.10 Å apart. Its largest moments, in μB, are 0.32 on Sc.", "energy_eV": {"HSE06": -1451.92}, "of_which_Kumagai_Oba_correction_eV": 0.631}], "search": {"charges_tried": [-3, -2, -1, 0, 1, 2, 3, 4, 5], "r2SCAN_relaxations_in_the_small_cell": 461, "r2SCAN_relaxations_in_the_main_cell": 68, "HSE06_relaxations": 33}, "host_crystal": {"lattice": "relaxed in r²SCAN", "primitive_cell_Å": ["3.1066 0.0000 0.0000", "-1.5533 2.6904 0.0000", "0.0000 0.0000 4.9785"], "atoms_Å": ["Al 0.0000 1.7936 0.0010", "Al 1.5533 0.8968 2.4902", "N 0.0000 1.7936 1.9008", "N 1.5533 0.8968 4.3900"], "static_permittivity_in_r2SCAN_xx_yy_zz": [7.7, 7.7, 9.1], "supercells": {"small": {"atoms": 72, "nearest_image_Å": 9.6}, "main": {"atoms": 160, "nearest_image_Å": 12.4, "matrix": [[-4, 0, 0], [1, -2, 2], [2, 5, 0]], "k_point": [0.188, 0.145, 0.25]}, "large": {"atoms": 320, "nearest_image_Å": 15.9}}}, "notes_on_the_results": {"notes_with_values_in_HSE06_unless_they_name_another_method": ["C_N–Sc_Al(+4) has a charge correction of 3.2 eV, so its energy is less sure.", "C_N–Sc_Al(+4) fits a point charge poorly, so its correction may be off by 0.2 eV, by a rough estimate.", "C_N(+5) has a charge correction of 4.5 eV, so its energy is less sure.", "C_N(+5) fits a point charge poorly, so its correction may be off by 0.3 eV, by a rough estimate.", "C_N(+4) has a charge correction of 2.9 eV, so its energy is less sure.", "C_N(+4) fits a point charge poorly, so its correction may be off by 0.2 eV, by a rough estimate."]}, "run_times": ["search of many r²SCAN relaxations, four at a time, in the small cell, 12 runs (72 atoms): 400 to 1,130 s each on 16 vCPUs (AMD EPYC, Intel Xeon).", "r²SCAN relaxation, in the main cell, 75 runs: 26 to 210 s each on 8 vCPUs (AMD EPYC, Intel Xeon).", "HSE06 band edges, in the primitive cell (4 atoms): 8 s on 32 vCPUs (AMD EPYC).", "r²SCAN band edges, in the primitive cell, 2 runs (4 atoms): 6 to 10 s each on 32 vCPUs (AMD EPYC).", "HSE06 relaxation, in the main cell, 34 runs: 5 to 14 s each on one H100.", "r²SCAN relaxation, in the large cell: 29 s on 32 vCPUs (AMD EPYC).", "r²SCAN relaxation, in the large cell, 5 runs: 5 to 8 s each on one H100.", "PBE0 relaxation, in the main cell, 6 runs: 4 to 8 s each on one H100.", "PBE0 band edges, in the primitive cell (4 atoms): 9 s on 32 vCPUs (AMD EPYC)."]}